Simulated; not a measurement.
{"material": "amorphous Hf₈₄Mg₁₆ oxynitride with 21% N", "nominal_atomic_percent": {"Hf": 31.52, "Mg": 6.0, "N": 13.12, "O": 49.36}, "how_its_cells_were_made": "The learned potential PET-MAD-S 1.6 cooled 6 melts of about 101 atoms (starting temperature 4200 to 4500 K) at 93 to 300 K/ps, with its pressure corrected to DFT's, to 45% of their starting temperature, and then to 300 K in a few ps. VASP, in r²SCAN+rVV10 without spin, then relaxed each glass's atoms and volume at 0 K. Springs kept the hot anions from pairing. So fast a quench leaves more disorder than a real glass has, and the composition may really crystallise or unmix.", "cell": "Number 6 of 6. One cell's values scatter about the glass's.", "atoms_in_the_cell": {"Hf": 33, "Mg": 6, "N": 14, "O": 51}, "structure": {"method": "A learned potential's quench, last relaxed in r²SCAN+rVV10 by our DFT code.", "cubic_cell_side_angstrom": 10.857, "positions_angstrom": {"Hf": [[1.53, 6.54, 9.08], [5.9, 0.8, 8.87], [4.0, 3.54, 9.83], [10.18, 7.94, 3.35], [2.2, 1.11, 7.76], [9.33, 5.04, 3.7], [7.08, 3.62, 10.85], [1.58, 8.93, 0.85], [7.76, 9.54, 7.31], [5.25, 4.89, 5.11], [5.0, 6.64, 7.95], [1.06, 4.53, 1.07], [3.68, 9.35, 9.36], [8.03, 6.67, 8.93], [4.29, 8.03, 3.43], [7.58, 2.17, 2.75], [9.62, 0.97, 8.77], [2.24, 8.42, 6.03], [2.5, 0.46, 4.72], [10.36, 6.15, 6.74], [2.36, 4.09, 6.61], [3.91, 3.15, 2.78], [4.77, 0.43, 1.23], [7.71, 3.55, 7.79], [3.94, 6.32, 0.58], [9.32, 9.97, 0.95], [1.78, 1.49, 0.28], [10.47, 2.63, 5.51], [1.92, 5.45, 3.88], [7.13, 9.65, 3.39], [6.72, 5.92, 2.34], [9.58, 6.55, 0.64], [5.79, 1.66, 5.39]], "Mg": [[10.67, 1.29, 2.62], [6.44, 8.59, 0.06], [10.42, 3.91, 9.11], [10.57, 8.79, 8.56], [10.66, 10.23, 5.62], [7.46, 7.14, 5.21]], "N": [[5.68, 2.96, 3.71], [0.79, 1.42, 9.23], [9.22, 2.28, 7.04], [9.0, 5.09, 7.86], [10.6, 8.29, 1.36], [1.72, 10.43, 6.51], [3.77, 2.13, 0.51], [5.98, 2.77, 9.23], [3.16, 3.93, 4.59], [0.33, 4.65, 5.31], [0.95, 7.48, 7.32], [0.17, 5.7, 2.62], [8.58, 6.72, 2.49], [2.89, 6.97, 4.66]], "O": [[8.99, 1.07, 1.71], [3.37, 1.2, 2.94], [6.28, 3.37, 6.31], [3.23, 2.93, 8.04], [9.2, 9.66, 3.23], [5.15, 9.95, 2.71], [0.69, 10.79, 1.38], [10.44, 6.91, 9.52], [5.89, 6.57, 6.14], [0.34, 0.93, 4.45], [3.34, 9.55, 4.48], [2.99, 10.45, 0.3], [3.92, 0.28, 8.48], [9.69, 10.32, 7.31], [4.9, 5.79, 3.31], [6.42, 1.8, 1.11], [7.74, 0.06, 9.02], [7.1, 0.71, 4.13], [1.46, 2.29, 6.28], [4.62, 7.73, 10.01], [6.45, 5.4, 8.61], [7.82, 5.54, 10.79], [3.68, 8.26, 7.6], [1.95, 3.59, 10.37], [9.29, 2.93, 3.85], [1.8, 6.48, 0.27], [9.43, 6.7, 4.99], [9.0, 7.81, 7.47], [10.04, 10.16, 9.96], [3.91, 1.29, 5.79], [5.6, 7.26, 1.33], [7.76, 4.04, 1.97], [6.59, 8.15, 8.33], [2.89, 4.9, 2.03], [0.97, 4.88, 8.0], [8.65, 2.8, 9.62], [5.22, 4.6, 0.52], [8.33, 7.99, 10.54], [10.29, 4.71, 0.02], [3.56, 5.59, 9.43], [6.34, 0.34, 6.93], [5.41, 10.29, 10.37], [4.0, 5.21, 6.85], [7.67, 9.15, 5.41], [0.97, 2.63, 1.79], [0.57, 8.69, 4.69], [6.32, 7.83, 3.72], [1.78, 8.68, 9.69], [7.37, 9.75, 1.37], [7.29, 5.25, 4.32], [3.1, 7.98, 1.8]]}}, "density": {"method": "The volume that VASP's r²SCAN+rVV10 gave after the learned potential's quench.", "known_error": "It was 4% from the measured density (root mean square) in 45 oxide glasses and dense films.", "g_per_cm3": 9.14}, "thermal_conductivity": {"method": "Calculated by the harmonic theory of Allen and Feldman, in r²SCAN+rVV10 without spin, by our plane-wave PAW DFT code. That relaxed the cell's atoms again at its volume, to 0.003 eV/Å, and found its force constants by perturbation theory, at 500 eV and Γ. They were interpolated to 4×4×4 wavevectors, with the long-ranged forces of the Born charges. A mode's diffusivity sums its couplings to the others by the heat flux, and we gave that sum's delta function a Gaussian's standard deviation of 1.1 meV, which is four spacings of the lower half of the modes. The modes have Bose–Einstein statistics, and the structure is frozen at every temperature. Anharmonicity, the long free paths of sound waves, any electrons' heat and a film's interfaces are left out.", "known_error": "It usually reads low, and it failed its check on films. For about 55 bulk oxide glasses at room temperature, it gave a median 0.8 of the measured value, and 0.65 to 1.1 for eight in ten. About a quarter of those were measured as diffusivities, which we multiplied by our own heat capacities. For 19 oxide and nitride films the median was 0.8 too, but that range was 0.5 to 1.6, and it predicted the changes between one laboratory's films no better than assuming none. In–Zn and In–Ga–Zn oxides read 0.45 to 0.75, and no oxide of Hf or Zr could be checked. Other temperatures are nearly unchecked, and the cold values can be much lower still, as Si₃N₄'s was at 100 K.", "at_300_k_w_per_m_k": 0.846, "along_x_y_and_z_at_300_k_w_per_m_k": [0.845, 0.833, 0.86], "by_temperature_w_per_m_k": {"100 K": 0.413, "150 K": 0.572, "200 K": 0.694, "250 K": 0.783, "300 K": 0.846, "400 K": 0.926, "500 K": 0.97, "600 K": 0.996}}, "dielectric_response": {"method": "Perturbation theory in r²SCAN+rVV10 by our DFT code, on a shifted 2×2×2 mesh, with the ions' part from the harmonic modes at Γ. One soft mode can dominate that part in a cell.", "known_error": "These weren't themselves checked against measurements. In 356 oxide cells both constants were a median 2% above those of a method in VASP, whose static constant erred by about 25% against measured oxides. That one was 1.6 to 1.8 times too high for five of nine films with much La or Zr, and only 0.4 to 0.6 of the four highest measured constants, those of Nb₂O₅, SrTa₂O₆, LaLuO₃ and a bismuth borate.", "electronic_dielectric_constant": 4.97, "static_dielectric_constant": 23.9, "mean_born_charges_e": {"Hf": 4.91, "Mg": 2.2, "N": -3.19, "O": -2.56}}, "notes_on_the_results": {"remarks": ["1 of the 6 melts showed Bragg peaks at first, and ended amorphous only when cooled again, faster."]}, "run_times": ["r²SCAN+rVV10 relaxation, perturbation theory with a field and Allen–Feldman sums in our DFT code (104 atoms): 959 s on 16 vCPUs (AMD EPYC)."]}